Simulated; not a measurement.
{"formula": "Ca3Pu2TaN6", "space_group": "C2/m", "property": "magnetic ground state among collinear orders", "method": {"name": "r²SCAN", "program": "dft", "known_error": "On compounds of Ce, Yb and the actinides in our tests, it told rightly whether a magnet has a net moment or is an antiferromagnet in 29 of 41, and gave moments to 30 of 43 that have no magnetic order."}, "notes": ["The moments are spins alone, and a site's is that within a sphere whose radius is about 0.4 of its atom's shortest bond.", "A label such as N1 counts that element's sites, in the structure's order.", "The values with spin–orbit coupling rest on a further run, with no atom moved and the spins started along c. All the others leave it out. A small change in an actinide's spin doesn't show that the coupling matters little.", "The polarisation is averaged over about 0.1 eV.", "A partly filled 5f shell has several states in r²SCAN, and a calculation can end in one that is up to 0.1 eV per atom above the lowest, with another gap and another ranking of the magnetic orders. In our tests, r²SCAN's volumes for metals with moments on plutonium ran from 6% too small to 10% too large.", "The moments on plutonium are the spins alone, without the orbital moment, which opposes the spin and is usually as large or larger. The real moments on plutonium, and their order, may be quite different, and in many such metals they vanish.", "r²SCAN can give a metal moments that are too large, or that the real one lacks, and can choose the wrong order."], "caution": "Some of these results are doubtful; see the notes after them.", "values": {"magnetic_order": "ferromagnetic", "kind_of_order_is_decided_in_this_method": true, "net_moment_μB_per_formula_unit": 8.99, "magnetisation_T": 0.62, "site_moments_μB": {"Pu": 3.93, "Ta": 0.08, "N1": -0.08, "N2": -0.09}, "spin_polarisation_at_fermi_level_percent": 94, "with_spin_orbit": {"sizes_of_spin_moments_μB": {"Pu": 3.73}, "net_spin_moment_μB_per_formula_unit": 8.64}, "without_it_on_the_same_k_points": {"sizes_of_spin_moments_μB": {"Pu": 3.94}, "net_spin_moment_μB_per_formula_unit": 9.0}, "list_of_orders": [{"order": "parallel spins", "energy_meV_per_magnetic_atom": 0}, {"order": "spins opposed in none of the Pu–Pu pairs at 3.41 Å and all at 5.94 Å", "energy_meV_per_magnetic_atom": 6.1}, {"order": "spins opposed in 1/3 of the Pu–Pu pairs at 3.41 Å and 1/4 at 5.94 Å", "energy_meV_per_magnetic_atom": 24}, {"order": "spins opposed in 2/3 of the Pu–Pu pairs at 3.41 Å and 1/4 at 5.94 Å", "energy_meV_per_magnetic_atom": 40}, {"order": "spins opposed in all of the Pu–Pu pairs at 3.41 Å and half at 5.94 Å", "energy_meV_per_magnetic_atom": 75}]}, "structure": {"cell": {"a": 5.912, "b": 10.2, "c": 5.93, "beta": 109.05}, "sites": [["Ca", "2a", 0, 0, 0], ["Ca", "4g", 0, 0.3373, 0], ["Pu", "4h", 0, 0.166, 0.5], ["Ta", "2d", 0, 0.5, 0.5], ["N", "4i", 0.2686, 0, 0.717], ["N", "8j", 0.2261, 0.346, 0.7146]], "relaxed_in": "r²SCAN", "starting_structure": "a calculated one from the Alexandria database"}, "ground_state": {"method": "r²SCAN", "program": "dft", "energy_above_hull_meV_per_atom": 19}, "notes_on_the_results": {"notes": ["By their coarse meshes of k-points, the list's energies can be several meV off.", "This is the lowest state found from 13 collinear starts. The list's distances and energies, per Pu, are from rougher runs with fewer k-points, on the structure relaxed from parallel spins. With the two compared states relaxed and with the full k-points, the best other state lies 5.8 meV per Pu higher. The list leaves out further states, from +43 up.", "It isn't a half-metal: the minority spin has a gap of 1.65 eV, but the Fermi level lies 0.07 eV above it. DFT can miss strong correlation in the 5f bands of plutonium, so the real states at the Fermi level may be quite different."]}}